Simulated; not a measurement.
{"formula": "TaTeO5", "space_group": "P1", "property": "electric field gradients and quadrupole couplings", "method": {"name": "r²SCAN", "program": "dft", "known_error": "In our tests on 74 crystals, 83 quadrupole couplings of various elements lay typically 10% from the measured ones, and within 25% four times in five, though small ones can be far off."}, "notes": ["The gradients are for atoms at rest. Vzz is the tensor's principal value of largest size. A coupling is the size of eQVzz/h, for the isotope's tabulated quadrupole moment Q (Stone, IAEA, INDC(NDS)-0833, 2021). A site's number counts its element's sites in the structure's order.", "Spin–orbit coupling is left out, which can move the gradients at and beside Ta and Te. In our tests it moved some heavy elements' by next to nothing, and Bi's in Bi₂Se₃ by over half.", "The remaining notes are on the crystal's structure and ground state.", "The gap in r²SCAN is typically 20 to 30% too narrow, by our tests."], "caution": "Some of these results are doubtful; see the notes after them.", "values": {"sites": {"Ta1": {"Vzz_1e21_V_per_m2": -37.1, "asymmetry": 0.83, "isotope": "181Ta", "quadrupole_coupling_size_MHz": 2846, "highest_NQR_line_MHz": 564}, "Ta2": {"Vzz_1e21_V_per_m2": -29.1, "asymmetry": 0.46, "isotope": "181Ta", "quadrupole_coupling_size_MHz": 2230, "highest_NQR_line_MHz": 467}, "Te1": {"Vzz_1e21_V_per_m2": 11.1, "asymmetry": 0.99}, "Te2": {"Vzz_1e21_V_per_m2": -42.5, "asymmetry": 0.44}, "O1": {"Vzz_1e21_V_per_m2": 11.1, "asymmetry": 0.38, "Vzz_axis": "towards a neighbouring Te", "isotope": "17O", "quadrupole_coupling_size_MHz": 6.86, "highest_NQR_line_MHz": 2.0}, "O2": {"Vzz_1e21_V_per_m2": 10.5, "asymmetry": 0.9, "Vzz_axis": "towards a neighbouring Te", "isotope": "17O", "quadrupole_coupling_size_MHz": 6.51, "highest_NQR_line_MHz": 1.75}, "O3": {"Vzz_1e21_V_per_m2": 14.4, "asymmetry": 0.14, "Vzz_axis": "towards a neighbouring Te", "isotope": "17O", "quadrupole_coupling_size_MHz": 8.89, "highest_NQR_line_MHz": 2.66}, "O4": {"Vzz_1e21_V_per_m2": 8.72, "asymmetry": 0.11, "Vzz_axis": "towards a neighbouring Te", "isotope": "17O", "quadrupole_coupling_size_MHz": 5.4, "highest_NQR_line_MHz": 1.61}, "O5": {"Vzz_1e21_V_per_m2": -11.7, "asymmetry": 0.78, "Vzz_axis": "at 88° to its shortest bond (to Te)", "isotope": "17O", "quadrupole_coupling_size_MHz": 7.22, "highest_NQR_line_MHz": 1.98}, "O6": {"Vzz_1e21_V_per_m2": 14.3, "asymmetry": 0.88, "Vzz_axis": "towards a neighbouring Te", "isotope": "17O", "quadrupole_coupling_size_MHz": 8.83, "highest_NQR_line_MHz": 2.38}, "O7": {"Vzz_1e21_V_per_m2": 5.16, "asymmetry": 0.48, "Vzz_axis": "at 44° to its shortest bond (to Ta)", "isotope": "17O", "quadrupole_coupling_size_MHz": 3.2, "highest_NQR_line_MHz": 0.92}, "O8": {"Vzz_1e21_V_per_m2": 12.6, "asymmetry": 0.07, "Vzz_axis": "along its bonds to Ta and Te", "isotope": "17O", "quadrupole_coupling_size_MHz": 7.79, "highest_NQR_line_MHz": 2.33}, "O9": {"Vzz_1e21_V_per_m2": 11.1, "asymmetry": 0.59, "Vzz_axis": "along its bonds to Ta and Te", "isotope": "17O", "quadrupole_coupling_size_MHz": 6.87, "highest_NQR_line_MHz": 1.94}, "O10": {"Vzz_1e21_V_per_m2": -4.16, "asymmetry": 0.45, "Vzz_axis": "at 87° to its shortest bond (to Ta)", "isotope": "17O", "quadrupole_coupling_size_MHz": 2.58, "highest_NQR_line_MHz": 0.746}}}, "structure": {"cell": {"a": 4.83, "b": 5.51, "c": 7.335, "alpha": 69.7, "beta": 73.77, "gamma": 76.38}, "sites": [["Ta", "1a", 0, 0, 0], ["Ta", "1a", 0.0314, 1.002, 0.5026], ["Te", "1a", 0.4866, 0.5218, 0.7205], ["Te", "1a", 0.5301, 0.506, 0.2197], ["O", "1a", 0.1669, 0.6626, 0.1496], ["O", "1a", 0.1944, 0.8272, 0.7694], ["O", "1a", 0.206, 0.2958, 0.8259], ["O", "1a", 0.3372, 0.2081, 0.3904], ["O", "1a", 0.3469, 0.6736, 0.4727], ["O", "1a", 0.6279, 0.3913, 0.9635], ["O", "1a", 0.6537, 0.8955, 0.0303], ["O", "1a", 0.7609, 0.7517, 0.6135], ["O", "1a", 0.7664, 0.2618, 0.6134], ["O", "1a", 0.9585, 0.0853, 0.2426]], "relaxed_in": "r²SCAN", "starting_structure": "a calculated one from the Alexandria database"}, "ground_state": {"method": "r²SCAN", "program": "dft", "energy_above_hull_meV_per_atom": 64, "magnetic_order": "none"}, "notes_on_the_results": {"notes": ["By Löwdin's projections, O3's p orbital along the axis of Vzz holds 1.45 electrons, and the two across it 1.80 each on average; O6's p orbital along the axis of Vzz holds 1.45 electrons, and the two across it 1.80 each on average; O8's p orbital along the axis of Vzz holds 1.48 electrons, and the two across it 1.78 each on average. These counts move charge from anions to cations, so they compare only between sites with like neighbours, and to about 0.03 electron. In our tests such counts followed large changes of a gradient, but not always those of about 10%.", "Where the asymmetry is near 1, Vzz's sign and axis say little."]}, "run_times": {"this_property": ["r²SCAN single point with electric field gradients (14 atoms, 240 k-points): 10 s on 16 vCPUs (AMD EPYC).", "r²SCAN single point (14 atoms, 240 k-points): 19 s on 16 vCPUs (AMD EPYC).", "Together these used 7.7 vCPU-minutes."]}}